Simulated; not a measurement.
{"material": "β-Al₀.₂₅Ga₁.₇₅O₃/β-Al₀.₅In₀.₅GaO₃ on β-Ga₂O₃(001)", "family": "junctions of β-Ga₂O₃'s alloys", "design": {"substrate": "beta-Ga2O3", "face": "001", "first": "beta-Al0.25Ga1.75O3", "second": "beta-Al0.5In0.5GaO3"}, "junction": "β-Al₀.₂₅Ga₁.₇₅O₃/β-Al₀.₅In₀.₅GaO₃ on β-Ga₂O₃(001)", "structure": "β-gallia", "substrate": "β-Ga₂O₃", "face": "(001)", "method": {"program": "dft", "version": "0.2.0 for most permittivities and relaxations of superlattices", "settings": "PAW at 520 eV. Each layer is relaxed in r²SCAN as a strained bulk crystal. Its band edges are those of a dielectric-dependent hybrid, which is PBE0 with its share of exact exchange set once to the inverse of the layer's electronic permittivity in r²SCAN. r²SCAN adds the shifts from a finer k-mesh and from spin–orbit coupling. The potentials at the atoms of an r²SCAN superlattice line up the two layers, whose middles are held while the interfaces relax, and the barriers are the mean of its two interfaces'."}, "check_against_measurements": {"summary": "The barrier for electrons was compared with 10 measured junctions of β-(Al,Ga)₂O₃ on β-Ga₂O₃ (Bhuiyan et al., 2020, 2021 and 2023; Wakabayashi et al., 2018), each a valence offset from photoemission plus measured gaps, with up to 52% Al, which was rounded to eighths. Its mean error was 0.07 eV in a value and 0.12 eV in a change between two junctions, but nine of the ten come from one laboratory and are uncertain by 0.15 to 0.2 eV, and four are on (100), which isn't offered here since its calculated value depends by up to 0.2 eV on where the alloy's cell is cut. The barrier for holes, on which the type of alignment rests, failed its check, and the face's effect, alloys with In or more Al, other substrates and the gaps are unchecked.", "properties": {"barrier for electrons": {"bar": "met", "least_change_taken_as_resolved": "0.2 eV"}}, "failed": {"barrier for holes": "an error in a change of 0.133 eV, against a bar of 0.06 and 0.125 for predicting no change"}}, "warnings": "An alloy is one small ordered cell, the interfaces are undoped, and the atoms don't vibrate. Whether a layer could be grown, or would relax its strain, separate or take another structure, is untested.", "definitions": "The barrier for electrons is the second layer's conduction edge less the first's, and that for holes is the first's valence edge less the second's. Of the four methods, the last is the result, and the only one that the check against measurements speaks of. The substrate only sets the lattice in the plane. Strain is positive under tension, against a lattice that in an alloy is interpolated linearly between calculated ones.", "barriers_from_the_first_layer_into_the_second_eV": {"r²SCAN": {"electrons": -0.18, "holes": -0.202}, "HSE06": {"electrons": -0.23, "holes": -0.217}, "dielectric-dependent hybrid": {"electrons": -0.222, "holes": -0.196}, "that hybrid with spin–orbit coupling": {"electrons": -0.221, "holes": -0.195}}, "calculated_alignment": "straddling (type I)", "layers": [{"material": "β-Al₀.₂₅Ga₁.₇₅O₃", "is_an_ordered_model_of_an_alloy": true, "strains_along_the_cell_vectors_in_the_plane_percent": [0.46, 0.53], "principal_strains_in_the_plane_percent": [0.46, 0.53], "strain_along_the_growth_percent": -0.31, "mean_bonds_A": {"Al–O": 1.949, "Ga–O": 1.999, "Ga–O in tetrahedra": 1.846}, "electronic_permittivity_r2scan": 3.67, "share_of_exact_exchange": 0.272, "orbitals_of_the_edges_r2scan": {"valence": {"O 2p": 0.985, "Ga 4p": 0.006, "Ga 3d": 0.006}, "conduction": {"O 2s": 0.313, "O 2p": 0.026, "Al 3s": 0.04, "Ga 4s": 0.609, "Ga 4p": 0.011}}, "gap_eV": {"r²SCAN": 3.146, "HSE06": 4.284, "dielectric-dependent hybrid": 5.231, "that hybrid with spin–orbit coupling": 5.231}, "structure_before_relaxing_A": {"symbols": ["O", "O", "O", "O", "O", "O", "O", "O", "O", "O", "O", "O", "Al", "Ga", "Ga", "Ga", "Ga", "Ga", "Ga", "Ga"], "cell": [[12.254, 0.0, 0.0], [0.0, 3.039, 0.0], [-1.379751, 0.0, 5.600458]], "positions": [[1.870137, 0.0, 0.61605], [7.997137, 1.5195, 0.61605], [5.723388, 0.0, 1.439318], [11.850388, 1.5195, 1.439318], [9.531107, 0.0, 2.4474], [3.404107, 1.5195, 2.4474], [1.343142, 0.0, 3.153058], [7.470142, 1.5195, 3.153058], [5.150861, 0.0, 4.16114], [-0.976139, 1.5195, 4.16114], [9.004112, 0.0, 4.984407], [2.877112, 1.5195, 4.984407], [7.654398, 0.0, 1.758544], [1.527398, 1.5195, 1.758544], [3.219851, 0.0, 3.841914], [9.346851, 1.5195, 3.841914], [10.868291, 0.0, 1.148094], [4.741291, 1.5195, 1.148094], [0.005958, 0.0, 4.452364], [6.132958, 1.5195, 4.452364]]}, "structure_after_relaxing_A": {"symbols": ["O", "O", "O", "O", "O", "O", "O", "O", "O", "O", "O", "O", "Al", "Ga", "Ga", "Ga", "Ga", "Ga", "Ga", "Ga"], "cell": [[12.254, 0.0, 0.0], [0.0, 3.039, 0.0], [-1.396486, 0.0, 5.599711]], "positions": [[1.843575, 0.0, 0.601526], [7.944416, 1.5195, 0.662049], [5.793474, 0.0, 1.457774], [11.838712, 1.5195, 1.433347], [9.459689, 0.0, 2.403429], [3.411451, 1.5195, 2.442727], [1.345476, 0.0, 3.159349], [7.452186, 1.5195, 3.119068], [5.154377, -0.0, 4.171498], [-1.017407, 1.5195, 4.142018], [8.970772, 0.0, 4.974599], [2.899218, 1.5195, 5.010889], [7.633197, -0.0, 1.765073], [1.512568, 1.5195, 1.756513], [3.24458, 0.0, 3.853358], [9.325012, 1.5195, 3.817096], [10.842099, -0.0, 1.146138], [4.790543, 1.5195, 1.178612], [-0.018542, 0.0, 4.432052], [6.149741, 1.5195, 4.47]]}}, {"material": "β-Al₀.₅In₀.₅GaO₃", "is_an_ordered_model_of_an_alloy": true, "strains_along_the_cell_vectors_in_the_plane_percent": [-2.02, -1.97], "principal_strains_in_the_plane_percent": [-2.02, -1.97], "strain_along_the_growth_percent": 1.73, "mean_bonds_A": {"In–O": 2.13, "Al–O": 1.955, "Ga–O in tetrahedra": 1.841}, "electronic_permittivity_r2scan": 3.63, "share_of_exact_exchange": 0.276, "orbitals_of_the_edges_r2scan": {"valence": {"O 2p": 0.984, "Ga 3d": 0.01}, "conduction": {"O 2s": 0.281, "O 2p": 0.089, "In 5s": 0.232, "In 5p": 0.013, "Al 3s": 0.072, "Ga 4s": 0.302, "Ga 4p": 0.009}}, "gap_eV": {"r²SCAN": 2.763, "HSE06": 3.837, "dielectric-dependent hybrid": 4.813, "that hybrid with spin–orbit coupling": 4.815}, "structure_before_relaxing_A": {"symbols": ["O", "O", "O", "O", "O", "O", "O", "O", "O", "O", "O", "O", "In", "Al", "In", "Al", "Ga", "Ga", "Ga", "Ga"], "cell": [[12.254, 0.0, 0.0], [0.0, 3.039, 0.0], [-1.325409, 0.0, 5.788433]], "positions": [[1.876115, 0.0, 0.636728], [8.003115, 1.5195, 0.636728], [5.737354, 0.0, 1.487627], [11.864354, 1.5195, 1.487627], [9.554854, 0.0, 2.529545], [3.427854, 1.5195, 2.529545], [1.373737, 0.0, 3.258888], [7.500737, 1.5195, 3.258888], [5.191237, 0.0, 4.300806], [-0.935763, 1.5195, 4.300806], [9.052476, 0.0, 5.151705], [2.925476, 1.5195, 5.151705], [7.671462, 0.0, 1.817568], [1.544462, 1.5195, 1.817568], [3.257129, 0.0, 3.970865], [9.384129, 1.5195, 3.970865], [10.879431, 0.0, 1.186629], [4.752431, 1.5195, 1.186629], [0.04916, 0.0, 4.601804], [6.17616, 1.5195, 4.601804]]}, "structure_after_relaxing_A": {"symbols": ["O", "O", "O", "O", "O", "O", "O", "O", "O", "O", "O", "O", "In", "Al", "In", "Al", "Ga", "Ga", "Ga", "Ga"], "cell": [[12.254, 0.0, 0.0], [0.0, 3.039, 0.0], [-1.319117, 0.0, 5.817896]], "positions": [[1.738834, -0.0, 0.640081], [8.173853, 1.5195, 0.595891], [5.606272, -0.0, 1.463696], [11.862342, 1.5195, 1.456907], [9.720097, 0.0, 2.680736], [3.267965, 1.5195, 2.35381], [1.214786, -0.0, 3.13716], [7.666918, 1.5195, 3.464086], [5.328612, 0.0, 4.3542], [-0.927459, 1.5195, 4.360989], [9.19605, 0.0, 5.177815], [2.76103, 1.5195, 5.222005], [7.685194, -0.0, 1.931999], [1.407566, 1.5195, 1.752576], [3.249689, 0.0, 3.885897], [9.527317, 1.5195, 4.06532], [10.880198, -0.0, 1.184404], [4.627253, 1.5195, 1.117411], [0.054685, 0.0, 4.633492], [6.307631, 1.5195, 4.700485]]}}], "superlattice": {"thicknesses_A": {"β-Al₀.₂₅Ga₁.₇₅O₃": 14.0, "β-Al₀.₅In₀.₅GaO₃": 14.5}, "atoms_held": [1, 4, 7, 10, 13, 16, 19, 21, 23, 25, 26, 28, 31, 34, 37, 39, 41, 44, 46, 48, 51, 53, 54, 56, 58, 60, 63, 66, 69, 72, 75, 78, 80, 82, 85, 88, 91, 93, 95, 98], "structure_before_relaxing_A": {"symbols": ["O", "O", "O", "O", "O", "O", "O", "O", "O", "O", "O", "O", "O", "O", "O", "O", "O", "O", "O", "O", "O", "O", "O", "O", "O", "O", "O", "O", "O", "O", "Al", "Al", "Al", "Ga", "Ga", "Ga", "Ga", "Ga", "Ga", "Ga", "Ga", "Ga", "Ga", "Ga", "Ga", "Ga", "Ga", "Ga", "Ga", "Ga", "O", "O", "O", "O", "O", "O", "O", "O", "O", "O", "O", "O", "O", "O", "O", "O", "O", "O", "O", "O", "O", "O", "O", "O", "O", "O", "O", "O", "O", "O", "In", "In", "Al", "Al", "In", "In", "In", "Al", "Al", "Al", "Ga", "Ga", "Ga", "Ga", "Ga", "Ga", "Ga", "Ga", "Ga", "Ga"], "cell": [[12.254, 0.0, 0.0], [0.0, 3.039, 0.0], [5.464992, 0.0, 28.544018]], "positions": [[1.843575, 0.0, 0.601526], [12.701089, 0.0, 6.201237], [11.304603, 0.0, 11.800948], [7.944416, 1.5195, 0.662049], [6.54793, 1.5195, 6.26176], [5.151444, 1.5195, 11.861471], [5.793474, 0.0, 1.457774], [4.396988, 0.0, 7.057485], [3.000502, 0.0, 12.657196], [11.838712, 1.5195, 1.433347], [10.442226, 1.5195, 7.033058], [9.04574, 1.5195, 12.632769], [9.459689, 0.0, 2.403429], [8.063203, 0.0, 8.00314], [6.666717, 0.0, 13.602851], [3.411451, 1.5195, 2.442727], [2.014965, 1.5195, 8.042438], [12.872479, 1.5195, 13.642149], [1.345476, 0.0, 3.159349], [12.20299, 0.0, 8.75906], [7.452186, 1.5195, 3.119068], [6.0557, 1.5195, 8.718779], [5.154377, 0.0, 4.171498], [3.757891, 0.0, 9.771209], [11.236593, 1.5195, 4.142018], [9.840107, 1.5195, 9.741729], [8.970772, 0.0, 4.974599], [7.574286, 0.0, 10.57431], [2.899218, 1.5195, 5.010889], [13.756732, 1.5195, 10.6106], [7.633197, 0.0, 1.765073], [6.236711, 0.0, 7.364784], [4.840225, 0.0, 12.964495], [1.512568, 1.5195, 1.756513], [12.370082, 1.5195, 7.356224], [10.973596, 1.5195, 12.955935], [3.24458, 0.0, 3.853358], [1.848094, 0.0, 9.453069], [9.325012, 1.5195, 3.817096], [7.928526, 1.5195, 9.416807], [10.842099, 0.0, 1.146138], [9.445613, 0.0, 6.745849], [8.049127, 0.0, 12.34556], [4.790543, 1.5195, 1.178612], [3.394057, 1.5195, 6.778323], [14.251571, 1.5195, 12.378034], [12.235458, 0.0, 4.432052], [10.838972, 0.0, 10.031763], [6.149741, 1.5195, 4.47], [4.753255, 1.5195, 10.069711], [9.84206, 0.0, 17.548307], [8.522943, 0.0, 23.366203], [4.023079, 1.5195, 17.504117], [14.957962, 1.5195, 23.322013], [13.709498, 0.0, 18.371922], [12.390381, 0.0, 24.189818], [7.711568, 1.5195, 18.365132], [6.392451, 1.5195, 24.183029], [5.569323, 0.0, 19.588962], [16.504206, 0.0, 25.406858], [11.371191, 1.5195, 19.262036], [10.052074, 1.5195, 25.079932], [10.637129, 0.0, 14.22749], [9.318012, 0.0, 20.045386], [7.998895, 0.0, 25.863282], [4.835261, 1.5195, 14.554416], [15.770144, 1.5195, 20.372312], [14.451027, 1.5195, 26.190208], [14.750955, 0.0, 15.44453], [13.431838, 0.0, 21.262426], [12.112721, 0.0, 27.080322], [8.494884, 1.5195, 15.451318], [7.175767, 1.5195, 21.269214], [5.85665, 1.5195, 27.087111], [6.364393, 0.0, 16.268145], [5.045276, 0.0, 22.086041], [15.980159, 0.0, 27.903936], [12.183373, 1.5195, 16.312334], [10.864256, 1.5195, 22.13023], [9.545139, 1.5195, 27.948127], [15.78842, 0.0, 18.840224], [14.469303, 0.0, 24.658121], [9.510792, 1.5195, 18.660802], [8.191675, 1.5195, 24.478698], [12.672032, 0.0, 14.976227], [11.352915, 0.0, 20.794122], [10.033798, 0.0, 26.612018], [6.69566, 1.5195, 15.15565], [5.376543, 1.5195, 20.973546], [16.311426, 1.5195, 26.791442], [6.729424, 0.0, 18.09263], [5.410307, 0.0, 23.910526], [12.730479, 1.5195, 18.025637], [11.411362, 1.5195, 23.843533], [9.477028, 0.0, 15.723822], [8.157911, 0.0, 21.541718], [6.838794, 0.0, 27.359614], [3.475974, 1.5195, 15.790814], [14.410857, 1.5195, 21.608711], [13.09174, 1.5195, 27.426607]]}, "structure_after_relaxing_A": {"symbols": ["O", "O", "O", "O", "O", "O", "O", "O", "O", "O", "O", "O", "O", "O", "O", "O", "O", "O", "O", "O", "O", "O", "O", "O", "O", "O", "O", "O", "O", "O", "Al", "Al", "Al", "Ga", "Ga", "Ga", "Ga", "Ga", "Ga", "Ga", "Ga", "Ga", "Ga", "Ga", "Ga", "Ga", "Ga", "Ga", "Ga", "Ga", "O", "O", "O", "O", "O", "O", "O", "O", "O", "O", "O", "O", "O", "O", "O", "O", "O", "O", "O", "O", "O", "O", "O", "O", "O", "O", "O", "O", "O", "O", "In", "In", "Al", "Al", "In", "In", "In", "Al", "Al", "Al", "Ga", "Ga", "Ga", "Ga", "Ga", "Ga", "Ga", "Ga", "Ga", "Ga"], "cell": [[12.254, 0.0, 0.0], [0.0, 3.039, 0.0], [5.464992, 0.0, 28.544018]], "positions": [[1.810273, -0.0, 0.548149], [12.701089, 0.0, 6.201237], [11.268165, -0.0, 11.796339], [7.979624, 1.5195, 0.703283], [6.54793, 1.5195, 6.26176], [5.192751, 1.5195, 11.896251], [5.819613, 0.0, 1.437781], [4.396988, 0.0, 7.057485], [3.070375, 0.0, 12.739595], [11.824901, 1.5195, 1.444024], [10.442226, 1.5195, 7.033058], [9.003071, 1.5195, 12.600911], [9.47618, 0.0, 2.404355], [8.063203, 0.0, 8.00314], [6.728277, 0.0, 13.708787], [3.401314, 1.5195, 2.442115], [2.014965, 1.5195, 8.042438], [12.894675, 1.5195, 13.520209], [1.340361, 0.0, 3.144473], [12.20299, 0.0, 8.75906], [7.45852, 1.5195, 3.12975], [6.0557, 1.5195, 8.718779], [5.153563, 0.0, 4.155743], [3.757891, 0.0, 9.771209], [11.239097, 1.5195, 4.159317], [9.840107, 1.5195, 9.741729], [8.970772, 0.0, 4.974599], [7.553546, -0.0, 10.575012], [2.899218, 1.5195, 5.010889], [13.794831, 1.5195, 10.615799], [7.650368, 0.0, 1.80422], [6.236711, 0.0, 7.364784], [4.934165, 0.0, 13.034385], [1.501408, 1.5195, 1.708735], [12.370082, 1.5195, 7.356224], [10.89699, 1.5195, 12.936504], [3.225275, -0.0, 3.847179], [1.848094, 0.0, 9.453069], [9.344817, 1.5195, 3.817569], [7.928526, 1.5195, 9.416807], [10.846018, 0.0, 1.104506], [9.445613, 0.0, 6.745849], [8.017002, -0.0, 12.358152], [4.795178, 1.5195, 1.210667], [3.394057, 1.5195, 6.778323], [14.344596, 1.5195, 12.354938], [12.235458, 0.0, 4.432052], [10.831287, -0.0, 10.026881], [6.149741, 1.5195, 4.47], [4.768732, 1.5195, 10.09015], [9.818401, -0.0, 17.542919], [8.522943, 0.0, 23.366203], [4.086744, 1.5195, 17.509097], [14.957962, 1.5195, 23.322013], [13.709498, 0.0, 18.371922], [12.390783, 0.0, 24.154348], [7.711568, 1.5195, 18.365132], [6.399112, 1.5195, 24.199736], [5.569323, 0.0, 19.588962], [16.493303, -0.0, 25.389312], [11.371191, 1.5195, 19.262036], [10.061138, 1.5195, 25.101074], [10.691163, 0.0, 14.325212], [9.318012, 0.0, 20.045386], [8.02071, 0.0, 25.869299], [4.815839, 1.5195, 14.393916], [15.770144, 1.5195, 20.372312], [14.438763, 1.5195, 26.192587], [14.81477, 0.0, 15.548528], [13.431838, 0.0, 21.262426], [12.157127, 0.0, 27.029349], [8.439934, 1.5195, 15.397562], [7.175767, 1.5195, 21.269214], [5.823608, 1.5195, 27.076408], [6.316596, -0.0, 16.238398], [5.045276, 0.0, 22.086041], [15.935024, -0.0, 27.854018], [12.182933, 1.5195, 16.33583], [10.864256, 1.5195, 22.13023], [9.66548, 1.5195, 28.031935], [15.78842, 0.0, 18.840224], [14.442072, -0.0, 24.657993], [9.510792, 1.5195, 18.660802], [8.214015, 1.5195, 24.479521], [12.763248, 0.0, 15.039722], [11.352915, 0.0, 20.794122], [10.056338, -0.0, 26.667057], [6.615528, 1.5195, 15.111602], [5.376543, 1.5195, 20.973546], [16.283644, 1.5195, 26.740105], [6.712316, -0.0, 18.080921], [5.410307, 0.0, 23.910526], [12.739473, 1.5195, 18.038037], [11.411362, 1.5195, 23.843533], [9.433526, -0.0, 15.736416], [8.157911, 0.0, 21.541718], [6.815982, 0.0, 27.297122], [3.57131, 1.5195, 15.7663], [14.410857, 1.5195, 21.608711], [13.092697, 1.5195, 27.472621]]}}, "run_times": ["r²SCAN relaxation of a strained layer in the DFT code, 2 runs (20 atoms): 27 to 42 s each on 16 vCPUs (AMD EPYC, Intel Xeon).", "r²SCAN bands and permittivity of a strained layer in the DFT code, 2 runs (20 atoms): 69 to 83 s each on 16 vCPUs (AMD EPYC).", "r²SCAN, HSE06, dielectric-dependent hybrid and spin–orbit levels of a strained layer in the DFT code, 2 runs (20 atoms): 65 to 134 s each on 16 vCPUs (AMD EPYC, Intel Xeon).", "r²SCAN relaxation of the superlattice (100 atoms): 111 s on 16 vCPUs (AMD EPYC)."]}